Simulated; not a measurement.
{"material": "P6/mmm YCo₅(0001) on Pm-3m RuAl(111)", "family": "joints between two conductors", "design": {"substrate": "RuAl", "film": "YCo5", "fit": 1}, "method": "One abrupt interface between two stoichiometric slabs in vacuum, at 0 K, with the film strained to the substrate. Indices are on the axes of each space group's standard setting. Each crystal was relaxed beforehand in r²SCAN+rVV10 in VASP. The learned potential PET-MAD ranked its faces and endings, and with D3 chose the arrangement, and but for magnetic metals and some other magnets set the film's thinning and inner displacements and each slab's far face, which DFT holds as they are. r²SCAN+rVV10 in our DFT code (PAW, 480 eV, dipole correction) relaxed up to 6 Å on each side of the interface, and the same atoms of each slab alone, for up to three pairs of endings. The values are those of the pair with the highest work of separation less the cost of its two cuts, which is the potential's less what the bare slabs gain in DFT.", "check_against_measurements": {"summary": "The works were compared with published values for 30 pairs. The 6 pairs of solid elements, whose values rest on estimated surface energies, were 0.27 J/m² off (root mean square), but the 24 of a metal on a carbide, nitride or boride, mostly measured as liquid drops and then raised by 28% (the median by which the solid metals' calculated surface energies exceed their liquids' measured surface tensions), were 1.3 J/m² too high on average, and their differences hardly beat predicting none (1.15 against 1.26 J/m²). The work functions of 41 faces, nearly all of elements, were 0.31 eV off, and 0.11 eV too low on average. Works between other compounds, and the distance, are unchecked. About a fifth of the library was added after this comparison: most of its magnets, ordered alloys and semimetals, every crystal of over 24 atoms, and those with Pr, Nd or a noble gas.", "properties": {"work of separation": {"bar": "missed, with an error in a change of 1.18 J/m², against a bar of 0.45 and 1.44 for predicting no change", "least_change_taken_as_resolved": "1.45 J/m²"}, "contact potential": {"bar": "missed, with an error in a change of 0.41 eV, against a bar of 0.30 and 0.82 for predicting no change", "least_change_taken_as_resolved": "0.45 eV"}}}, "warnings": ["r²SCAN often makes a magnetic metal's moments too large, as it may YCo₅'s.", "Nothing tests how far the two crystals would react in time, or whether this interface could be grown. Other faces, endings or oxygen contents can give very different values."], "caution": "Some of these results are doubtful; see the notes after them.", "substrate": {"formula": "RuAl", "space_group": "Pm-3m", "lattice_lengths_A": [2.979, 2.979, 2.979], "face": "(111)", "cells_in_the_ending": 1, "outer_planes_before_relaxing": "Ru, Al at 0.9 Å, Ru at 1.7 Å, Al at 2.6 Å", "on_the_relaxed_bare_face": "each element's outermost atom lies at a depth of 0.0 Å for Ru and 0.7 Å for Al", "bare_work_function_eV": 4.51}, "film": {"formula": "YCo5", "space_group": "P6/mmm", "lattice_lengths_A": [4.921, 4.921, 3.888], "face": "(0001)", "cells_in_the_ending": 1, "outer_planes_before_relaxing": "Co₃, YCo₂ at 1.9 Å", "on_the_relaxed_bare_face": "each element's outermost atom lies at a depth of 0.0 Å for Co and 1.9 Å for Y", "note": "The lattice lengths are the unstrained crystal's, and the bare levels the strained film's.", "bare_work_function_eV": 4.55}, "fit": "3 cells of YCo₅(0001) on 4 of RuAl(111), with [01-10] along [10-1], in 61.5 Å² and 110 atoms; the film is strained by −1.2% and −1.2% in the plane and +1.3% along its normal", "values": {"work_of_separation_J_per_m2": 4.82, "shortest_distance_across_A": 2.38, "contact_potential_eV": 0.04}, "standard_errors": {}, "definitions": {"work_of_separation_J_per_m2": "The energy to part the interface into two relaxed slabs, with the film still strained.", "shortest_distance_across_A": "The shortest distance between an atom of the substrate and one of the film.", "contact_potential_eV": "The film's work function less the substrate's, on the bare faces that join."}, "search": ["the learned potential PET-MAD, with D3's dispersion, relaxed 32 placings of 4 pairs of endings, and has a work of separation of 4.59 J/m² for this one", "RuAl ends, before relaxing and in one cell of its face, in Ru, Al at 0.9 Å, Ru at 1.7 Å, Al at 2.6 Å", "YCo₅ ends, before relaxing and in one cell of its face, in Co₃, YCo₂ at 1.9 Å", "the potential has no spin, and was given Ni in place of Co", "in the search, magnetic YCo₅ kept its bulk's structure throughout"], "other_endings": ["in the same DFT with RuAl ending in Al, Ru at 0.9 Å, Al at 1.7 Å, Ru at 2.6 Å, which ranks 0.46 J/m² behind: contact potential −0.10 eV and work of separation 4.36 J/m², with a bare work function of 4.65 eV for RuAl and Co–Al nearest across (its joined cell's furthest atom, of Al, moved 0.35 Å)", "in the same DFT with YCo₅ ending in YCo₂, Co₃ at 1.9 Å, which ranks 0.68 J/m² behind: contact potential −0.54 eV and work of separation 4.14 J/m², with a bare work function of 3.97 eV for YCo₅ and Co–Ru nearest across (its joined cell's furthest atom, of Y, moved 0.36 Å)"], "bonding": "shortest distance across 2.38 Å (Co–Ru, the film's atom first); contacts within 1.17 times their covalent radii and 0.7 Å of both atoms' shortest: Co–Ru 39.0 per nm² at 2.38–3.05 Å, Co–Al 14.6 per nm² at 2.53–2.76 Å, Y–Ru 4.9 per nm² at 3.00–3.02 Å", "magnetism": ["bulk YCo₅ is ferromagnetic, with 0.5 µB on Y (opposed) and 1.7 to 1.8 µB on Co and 7.8 µB for each formula unit, which came lowest from 10 collinear starts in VASP's r²SCAN before it was relaxed, by 117 meV for each magnetic atom; longer and non-collinear orders weren't tried, and the real crystal's may differ", "in our DFT code's spheres, which differ from VASP's, its magnetic atoms nearest the interface have 1.9 to 2.0 µB on Co, against 1.9 to 2.0 µB on Co at the bare face; inside the slab they have 1.8 µB on Co", "with spins started as in the bulk, the joined cell has 76.7 µB, and its parts 73.3"], "moments_of_the_structures_atoms_bohr_magnetons": [-0.0, -0.01, 0.0, -0.01, 0.0, -0.02, 0.0, -0.03, 0.0, 0.01, -0.0, 0.15, -0.03, 1.0, 0.0, -0.01, 0.0, -0.02, 0.0, -0.02, 0.0, -0.02, 0.0, 0.0, -0.0, 0.16, -0.01, 0.8, 0.0, -0.01, 0.0, -0.02, 0.0, -0.02, 0.0, -0.02, 0.0, -0.01, -0.0, 0.08, -0.01, 0.89, 0.0, -0.0, 0.0, -0.02, 0.0, -0.04, 0.0, -0.02, -0.0, 0.0, -0.0, 0.1, -0.01, 0.93, -0.24, 1.89, 1.89, 1.86, 1.86, 1.86, -0.24, 1.77, 1.78, 1.84, 1.84, 1.85, -0.21, 1.8, 1.84, 1.97, 1.86, 1.97, -0.24, 1.89, 1.89, 1.87, 1.86, 1.86, -0.25, 1.77, 1.79, 1.84, 1.84, 1.84, -0.2, 1.8, 1.76, 1.87, 2.0, 1.87, -0.24, 1.89, 1.89, 1.86, 1.86, 1.85, -0.24, 1.77, 1.76, 1.84, 1.84, 1.83, -0.2, 1.79, 1.81, 1.99, 1.96, 1.99], "structure": {"cell_A": [[8.425, 0.0, 0.0], [-4.212, 7.296, 0.0], [0.0, 0.0, 35.84]], "symbols": "Al Ru Al Ru Al Ru Al Ru Al Ru Al Ru Al Ru Al Ru Al Ru Al Ru Al Ru Al Ru Al Ru Al Ru Al Ru Al Ru Al Ru Al Ru Al Ru Al Ru Al Ru Al Ru Al Ru Al Ru Al Ru Al Ru Al Ru Al Ru Y Co Co Co Co Co Y Co Co Co Co Co Y Co Co Co Co Co Y Co Co Co Co Co Y Co Co Co Co Co Y Co Co Co Co Co Y Co Co Co Co Co Y Co Co Co Co Co Y Co Co Co Co Co", "substrate_atoms": 56, "positions_from_the_learned_potential_A": [[2.11, 1.21, 6.78], [6.32, 3.65, 7.49], [0.0, 2.43, 8.4], [2.11, 1.22, 9.25], [6.32, 3.65, 10.09], [0.0, 2.43, 10.96], [2.11, 1.22, 11.81], [-2.1, 3.65, 12.6], [0.01, 2.43, 13.49], [2.1, 1.21, 14.47], [6.32, 3.64, 14.95], [0.09, 2.6, 16.12], [2.13, 1.28, 17.05], [-3.65, 6.5, 18.02], [0.0, 4.86, 6.78], [4.21, 7.29, 7.49], [-2.11, 6.08, 8.4], [-0.0, 4.86, 9.25], [4.21, 7.3, 10.09], [-2.11, 6.08, 10.96], [0.0, 4.86, 11.81], [4.21, 7.29, 12.67], [-2.11, 6.09, 13.48], [0.01, 4.88, 14.46], [8.38, 0.05, 15.2], [-2.31, 6.1, 16.1], [-0.2, 5.49, 17.07], [-2.11, 3.72, 17.31], [6.32, 1.21, 6.78], [2.11, 3.65, 7.49], [4.21, 2.43, 8.4], [6.32, 1.22, 9.25], [2.11, 3.65, 10.09], [4.21, 2.43, 10.96], [6.32, 1.22, 11.81], [2.11, 3.66, 12.67], [4.2, 2.43, 13.48], [6.32, 1.2, 14.43], [2.15, 3.67, 15.2], [4.32, 2.29, 16.09], [6.83, 1.14, 17.03], [4.72, 1.24, 18.24], [4.21, 4.86, 6.78], [-0.0, 7.29, 7.49], [2.11, 6.08, 8.4], [4.21, 4.86, 9.25], [-0.0, 7.3, 10.09], [2.11, 6.08, 10.96], [4.21, 4.86, 11.81], [0.01, 7.29, 12.66], [2.11, 6.08, 13.59], [4.2, 4.87, 14.46], [-0.01, 7.27, 15.17], [2.1, 6.09, 16.44], [3.8, 4.43, 17.1], [0.88, 3.63, 18.17], [-3.54, 6.18, 29.06], [3.48, 3.75, 29.06], [2.07, 6.18, 29.06], [0.67, 6.18, 27.09], [2.78, 2.54, 27.09], [2.78, 4.97, 27.09], [-3.54, 6.18, 25.12], [3.48, 3.75, 25.12], [2.07, 6.18, 25.12], [0.67, 6.18, 23.15], [2.78, 2.54, 23.15], [2.78, 4.97, 23.15], [-3.54, 6.18, 21.18], [3.48, 3.75, 21.18], [2.07, 6.18, 21.18], [0.67, 6.18, 19.21], [2.78, 2.54, 19.21], [2.78, 4.97, 19.21], [4.88, 1.32, 29.06], [-0.73, 6.18, 29.06], [2.07, 1.32, 29.06], [0.67, 1.32, 27.09], [-1.44, 4.97, 27.09], [2.78, 0.1, 27.09], [4.88, 1.32, 25.12], [-0.73, 6.18, 25.12], [2.07, 1.32, 25.12], [0.67, 1.32, 23.15], [-1.44, 4.97, 23.15], [2.78, 0.1, 23.15], [4.88, 1.32, 21.18], [-0.73, 6.18, 21.18], [2.07, 1.32, 21.18], [0.67, 1.32, 19.21], [-1.44, 4.97, 19.21], [2.78, 0.1, 19.21], [0.67, 3.75, 29.06], [-0.73, 1.32, 29.06], [-2.14, 3.75, 29.06], [4.88, 3.75, 27.09], [6.99, 0.1, 27.09], [-1.44, 2.54, 27.09], [0.67, 3.75, 25.12], [-0.73, 1.32, 25.12], [-2.14, 3.75, 25.12], [4.88, 3.75, 23.15], [6.99, 0.1, 23.15], [-1.44, 2.54, 23.15], [0.67, 3.75, 21.18], [-0.73, 1.32, 21.18], [-2.14, 3.75, 21.18], [4.88, 3.75, 19.21], [6.99, 0.1, 19.21], [-1.44, 2.54, 19.21]], "relaxed_positions_A": [[2.11, 1.21, 6.78], [6.32, 3.65, 7.49], [0.0, 2.43, 8.4], [2.11, 1.22, 9.25], [6.32, 3.65, 10.09], [0.0, 2.43, 10.96], [2.11, 1.22, 11.81], [-2.11, 3.65, 12.64], [-0.0, 2.42, 13.51], [2.1, 1.22, 14.51], [6.33, 3.66, 15.05], [0.07, 2.59, 16.15], [2.1, 1.24, 17.05], [-3.59, 6.36, 18.31], [0.0, 4.86, 6.78], [4.21, 7.29, 7.49], [-2.11, 6.08, 8.4], [-0.0, 4.86, 9.25], [4.21, 7.3, 10.09], [-2.11, 6.08, 10.96], [0.0, 4.86, 11.81], [4.2, 7.29, 12.69], [-2.11, 6.1, 13.51], [0.02, 4.88, 14.43], [8.38, 0.03, 15.23], [-2.31, 6.06, 16.15], [-0.19, 5.22, 16.91], [-2.13, 3.63, 17.51], [6.32, 1.21, 6.78], [2.11, 3.65, 7.49], [4.21, 2.43, 8.4], [6.32, 1.22, 9.25], [2.11, 3.65, 10.09], [4.21, 2.43, 10.96], [6.32, 1.22, 11.81], [2.1, 3.66, 12.68], [4.19, 2.43, 13.49], [6.31, 1.2, 14.44], [2.15, 3.66, 15.21], [4.32, 2.28, 16.1], [6.73, 1.16, 16.97], [4.68, 1.24, 18.34], [4.21, 4.86, 6.78], [0.0, 7.29, 7.49], [2.11, 6.08, 8.4], [4.21, 4.86, 9.25], [-0.0, 7.3, 10.09], [2.11, 6.08, 10.96], [4.21, 4.86, 11.81], [0.0, 7.29, 12.68], [2.11, 6.08, 13.57], [4.2, 4.87, 14.45], [-0.03, 7.24, 15.21], [2.1, 6.07, 16.53], [3.95, 4.5, 16.97], [0.84, 3.57, 18.35], [-3.55, 6.15, 29.18], [3.47, 3.72, 29.18], [2.06, 6.15, 29.18], [0.66, 6.15, 27.22], [2.77, 2.5, 27.22], [2.77, 4.93, 27.22], [-3.55, 6.15, 25.25], [3.47, 3.72, 25.25], [2.06, 6.15, 25.25], [0.66, 6.14, 23.25], [2.77, 2.51, 23.27], [2.76, 4.95, 23.29], [-3.56, 6.15, 21.32], [3.43, 3.73, 21.34], [2.0, 6.12, 21.22], [0.65, 6.13, 19.19], [2.78, 2.49, 19.34], [2.76, 4.94, 19.2], [4.87, 1.28, 29.18], [-0.74, 6.15, 29.18], [2.06, 1.28, 29.18], [0.66, 1.28, 27.22], [-1.45, 4.93, 27.22], [2.77, 0.07, 27.22], [4.87, 1.28, 25.25], [-0.74, 6.15, 25.25], [2.06, 1.28, 25.25], [0.68, 1.28, 23.31], [-1.44, 4.93, 23.28], [2.77, 0.07, 23.27], [4.88, 1.29, 21.35], [-0.66, 6.21, 21.31], [2.07, 1.29, 21.3], [0.65, 1.28, 19.31], [-1.42, 5.0, 19.34], [2.75, 0.04, 19.29], [0.66, 3.72, 29.18], [-0.74, 1.28, 29.18], [-2.15, 3.72, 29.18], [4.87, 3.72, 27.22], [6.98, 0.07, 27.22], [-1.45, 2.5, 27.22], [0.66, 3.72, 25.25], [-0.74, 1.28, 25.25], [-2.15, 3.72, 25.25], [4.88, 3.72, 23.28], [6.97, 0.04, 23.27], [-1.44, 2.48, 23.27], [0.65, 3.72, 21.34], [-0.72, 1.3, 21.35], [-2.15, 3.67, 21.31], [4.79, 3.72, 19.38], [6.92, 0.06, 19.24], [-1.41, 2.4, 19.41]], "largest_force_eV_per_A": 0.062}, "notes_on_the_results": {"warnings": ["The joined cell has rearranged, moving an atom of Ru in RuAl by 1.4 Å, and another search could end elsewhere.", "The crystals have begun to react or mix, and the values include that. These atoms have lost at least half of their shortest bonds to their own crystal, and are bonded to the other: 2 Ru of RuAl (from Al to Co)."]}, "run_times": ["structure search with the learned potential PET-MAD and D3 (110 atoms): 208 s on 16 vCPUs (AMD EPYC).", "r²SCAN+rVV10 relaxation of a slab in our DFT code, 7 runs (54 to 110 atoms): 27 to 1,770 s each on 16 vCPUs (AMD EPYC, Intel Xeon).", "r²SCAN+rVV10 single point of a slab in our DFT code, 5 runs (54 to 110 atoms): 276 to 1,398 s each on 60 vCPUs (AMD EPYC, Intel Xeon).", "r²SCAN+rVV10 single point of a slab in our DFT code, 2 runs (56 atoms): 57 to 79 s each on 16 vCPUs (AMD EPYC, Intel Xeon)."]}